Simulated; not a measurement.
{"material": "amorphous SiO₂/largely crystalline HfO₂ with an oxide layer of 75% Sn and 25% Ag", "family": "dipole layers between amorphous silica and largely crystalline hafnia", "design": {"dopant": "Sn", "codopant": "Ag", "share": 25}, "added_cations_1e14_per_cm2": {"Ag": 1.81, "Sn": 5.44}, "method": "Learned potentials made this structure. NEP89 quenched the two films, and PET-MAD relaxed them, and then, with every mass set to 25 u, melted the middle of the stack at 5000 K, held it at 3200 K for 4.5 ps, cooled it to 1400 K in 9 ps and then to 100 K, and relaxed it. r²SCAN at 500 eV (PAW, Γ point, dipole correction) then relaxed it for up to 12 steps, towards 0.12 eV/Å. Atoms tagged 0 stayed where the potentials put them, and those tagged 2 moved as one body. The undoped stacks' and crystalline oxides' values were calculated beforehand in the DFT code, with the same PAW files. A threshold shift is the vacuum step of a blank, which is the same stack with a layer of HfO₂, less this stack's.", "check_against_measurements": "This method missed its check: for six elements, differences between mean shifts were 0.32 V off, where 0.25 was allowed and predicting no change gives 0.44. That supports a large change's direction, and not its size. The other quantities are unchecked. No measured shift was compared for Ag. No measured shift was compared for Sn.", "limits": "There is no silicon channel, gate metal or fixed charge, and the layer was put at the interface by hand. The potentials have no explicit long-range electrostatics. PET-MAD's energies favour large dipoles more than r²SCAN's do, so it probably exaggerates differences between layers. The slab's free faces can set its gap. The melt's height is fixed by an assumed volume for each oxide, which the added thickness mostly repeats.", "note": "This is one small glass. Its step scatters from glass to glass by 0.6 to 1.2 V, depending on the layer, so only the mean of many is a prediction. A state's shares are as the DFT code divides it among the atoms, and another division would give other shares.", "zero_of_the_shifts": "The blank only adds HfO₂ to HfO₂, which should shift nothing, yet its vacuum step lies 0.26 ± 0.05 V from that of the stack with no layer, for an unknown cause. So the zero of these shifts is unsure by about that much, and those from the blank were mostly more negative than the measured ones. This layer's mean shift is negative from the blank and positive from the stack with no layer, so the calculation doesn't show which way it moves a threshold.", "threshold_shift_of_all_cells_V": {"mean": -0.268, "standard_error": 0.071, "cells": 116, "mean_from_the_stack_with_no_layer": 0.018}, "r2SCAN": {"vacuum_step_hafnia_less_silica_eV": -0.468, "slab_gap_eV": 1.713, "highest_filled_state_shares": {"O": 0.47, "Si": 0.0, "Hf": 0.01, "Sn": 0.01, "Ag": 0.51}, "lowest_empty_state_shares": {"O": 0.56, "Si": 0.01, "Hf": 0.03, "Sn": 0.36, "Ag": 0.04}, "threshold_shift_V": -0.703, "largest_force_left_eV_per_angstrom": 0.279, "dopants": {"Ag": {"effective_coordination_number": 3.59, "oxygen_bond_angstrom": 2.333, "share_of_its_oxygens_on_Si": 0.29, "share_of_its_oxygens_on_Hf": 0.43}, "Sn": {"effective_coordination_number": 4.88, "oxygen_bond_angstrom": 2.04, "share_of_its_oxygens_on_Si": 0.04, "share_of_its_oxygens_on_Hf": 0.74}}, "Si_O_Si_bridges": 48, "oxygens_on_one_Si": 0, "O_O_bonds": 0}, "structure_from_the_learned_potentials": {"cell_angstrom": [10.5, 10.5, 29.0], "elements": "O O O O O Si Si O O O O O O O Si O O Si O O O Si Si Si Si O O Si O O O Si O Si O O O O O O O Si O O O Si O Si O O Si Si O O Si O Si O O Si Si O O O Si O Si O O Si O Si Hf Hf Hf Hf Hf O O O O Hf O O Hf O Hf Hf Hf O O O O Hf O Hf O O O O O O O O O O O O O O O Hf Hf O Hf O Hf O O O Hf O Hf O O O O Hf O Hf O Hf Hf Hf O O O O O O O O O Hf O O Sn O Sn O O Ag O Sn Sn O Sn O O Sn O O O Ag O", "tags": "111011110011111000011110100010110000011011011000010000010010110001100001212121212122212122111222111222212211211212212212111122111111212212212211111111111111111111111", "positions_angstrom": [[2.866, 8.656, 12.485], [2.354, 7.522, 10.208], [2.172, 4.637, 9.942], [6.349, 4.383, 5.66], [7.066, 8.949, 9.261], [3.115, 7.289, 11.617], [1.848, 4.562, 11.529], [4.707, 7.178, 11.369], [3.03, 7.819, 6.013], [0.044, 4.913, 8.391], [10.338, 0.294, 9.842], [8.022, 3.506, 12.033], [8.579, 9.921, 11.558], [6.145, 5.095, 11.426], [2.406, 10.106, 11.876], [4.617, 9.996, 6.181], [5.6, 1.878, 5.667], [1.66, 4.864, 8.447], [2.139, 3.711, 7.415], [2.386, 5.957, 12.228], [7.377, 7.524, 11.392], [6.51, 3.535, 11.366], [2.459, 8.835, 9.276], [7.954, 4.515, 5.925], [6.124, 6.593, 10.854], [3.749, 8.804, 8.362], [10.024, 2.492, 7.346], [2.183, 3.877, 5.794], [6.503, 2.926, 9.862], [4.959, 3.397, 7.74], [0.818, 10.187, 12.219], [9.522, 3.248, 11.367], [3.728, 3.622, 5.364], [8.817, 10.15, 6.061], [9.662, 0.844, 5.329], [1.021, 2.878, 5.199], [1.15, 9.013, 8.359], [3.347, 0.855, 12.326], [6.284, 6.511, 9.234], [2.187, 6.271, 7.852], [0.243, 4.271, 11.727], [3.883, 2.234, 11.635], [5.723, 0.973, 8.139], [9.504, 8.356, 9.758], [2.607, 10.094, 10.271], [6.803, 7.678, 8.212], [1.872, 5.429, 5.385], [10.202, 9.527, 8.843], [5.679, 7.827, 7.042], [2.77, 3.342, 12.051], [5.149, 3.364, 6.112], [10.038, 2.383, 5.718], [9.385, 9.998, 7.562], [8.171, 4.303, 7.54], [5.798, 0.552, 6.557], [4.074, 2.12, 10.005], [9.48, 3.697, 8.288], [8.848, 3.365, 5.178], [9.897, 1.794, 11.893], [4.233, 8.568, 6.847], [8.103, 8.707, 10.531], [9.227, 3.212, 9.787], [7.244, 10.468, 6.177], [8.555, 5.945, 5.408], [9.135, 7.288, 6.127], [6.569, 2.703, 16.238], [5.293, 2.336, 8.929], [8.223, 7.359, 7.486], [0.26, 7.228, 6.305], [1.817, 6.752, 6.34], [8.934, 8.699, 5.326], [10.018, 0.272, 11.439], [0.969, 1.335, 23.385], [5.208, 4.854, 19.643], [3.563, 3.086, 22.3], [0.007, 8.329, 19.692], [8.811, 6.586, 22.277], [1.049, 6.384, 19.678], [2.447, 4.834, 22.005], [9.339, 3.218, 16.239], [7.692, 4.836, 21.993], [2.686, 3.217, 18.265], [4.934, 3.09, 23.774], [7.376, 10.08, 23.81], [6.228, 1.334, 23.397], [9.043, 10.105, 20.124], [3.564, 6.587, 22.298], [7.6, 3.29, 17.841], [8.809, 10.085, 22.276], [2.12, 3.083, 23.822], [6.663, 8.308, 18.162], [3.518, 10.298, 16.563], [1.462, 8.415, 18.238], [6.228, 4.835, 23.394], [10.178, 3.085, 23.752], [0.973, 4.833, 23.387], [0.964, 4.188, 17.8], [6.541, 8.044, 15.295], [3.449, 1.386, 18.644], [4.973, 1.342, 21.815], [4.974, 8.336, 21.814], [7.377, 6.586, 23.808], [2.119, 6.586, 23.814], [3.784, 9.864, 20.044], [7.693, 8.335, 21.99], [10.22, 1.339, 21.796], [6.308, 2.943, 19.399], [9.111, 3.072, 20.193], [10.221, 8.339, 21.797], [0.809, 0.97, 17.646], [3.902, 3.238, 20.153], [6.23, 8.333, 23.392], [7.844, 6.598, 18.561], [7.376, 3.087, 23.81], [0.972, 8.336, 23.385], [3.818, 6.696, 20.123], [3.562, 10.089, 22.297], [4.932, 10.089, 23.769], [9.058, 4.836, 18.258], [2.118, 10.086, 23.818], [2.51, 10.11, 18.387], [9.089, 6.617, 20.171], [5.13, 1.282, 19.722], [5.95, 0.66, 17.892], [10.179, 6.587, 23.752], [4.933, 6.587, 23.774], [1.18, 2.888, 19.832], [5.239, 8.302, 19.691], [8.362, 10.118, 16.514], [10.259, 5.039, 16.381], [6.359, 6.572, 20.021], [10.483, 4.59, 19.708], [8.81, 3.086, 22.277], [10.338, 1.354, 19.671], [2.445, 1.338, 22.002], [10.221, 4.834, 21.799], [1.43, 6.349, 16.761], [2.448, 8.339, 22.004], [4.971, 4.84, 21.814], [4.069, 8.114, 17.874], [10.177, 10.091, 23.751], [7.692, 1.335, 21.999], [9.13, 8.351, 18.232], [7.711, 10.042, 18.542], [5.428, 0.063, 14.898], [6.338, 10.083, 20.083], [1.398, 7.307, 15.021], [3.335, 7.674, 14.969], [8.509, 8.274, 15.771], [8.745, 1.457, 18.196], [10.363, 8.585, 15.035], [7.456, 0.187, 14.127], [0.356, 5.668, 14.56], [4.736, 8.807, 15.858], [2.593, 6.702, 18.385], [9.47, 1.035, 14.398], [4.931, 1.433, 16.281], [6.541, 5.049, 18.035], [8.698, 6.431, 16.454], [9.799, 1.163, 16.309], [1.045, 10.204, 19.91], [3.69, 4.993, 18.234], [3.527, 2.781, 16.48], [7.889, 2.932, 14.347], [5.372, 2.692, 12.2]]}, "structure_after_r2SCAN": {"cell_angstrom": [10.5, 10.5, 29.0], "elements": "O O O O O Si Si O O O O O O O Si O O Si O O O Si Si Si Si O O Si O O O Si O Si O O O O O O O Si O O O Si O Si O O Si Si O O Si O Si O O Si Si O O O Si O Si O O Si O Si Hf Hf Hf Hf Hf O O O O Hf O O Hf O Hf Hf Hf O O O O Hf O Hf O O O O O O O O O O O O O O O Hf Hf O Hf O Hf O O O Hf O Hf O O O O Hf O Hf O Hf Hf Hf O O O O O O O O O Hf O O Sn O Sn O O Ag O Sn Sn O Sn O O Sn O O O Ag O", "tags": "111011110011111000011110100010110000011011011000010000010010110001100001212121212122212122111222111222212211211212212212111122111111212212212211111111111111111111111", "positions_angstrom": [[3.002, 8.633, 12.491], [2.356, 7.521, 10.241], [2.213, 4.648, 9.928], [6.349, 4.383, 5.66], [7.054, 8.95, 9.24], [3.119, 7.25, 11.65], [1.778, 4.497, 11.486], [4.677, 6.991, 11.349], [3.03, 7.819, 6.013], [0.044, 4.913, 8.391], [10.342, 0.211, 9.936], [8.03, 3.32, 12.013], [8.574, 9.863, 11.522], [6.293, 5.053, 11.398], [2.505, 10.063, 11.879], [4.617, 9.996, 6.181], [5.6, 1.878, 5.667], [1.66, 4.864, 8.447], [2.139, 3.711, 7.415], [2.211, 5.945, 12.221], [7.356, 7.509, 11.355], [6.534, 3.48, 11.358], [2.46, 8.825, 9.289], [7.954, 4.515, 5.925], [6.137, 6.534, 10.834], [3.749, 8.804, 8.362], [10.024, 2.492, 7.346], [2.183, 3.877, 5.794], [6.499, 2.892, 9.849], [4.959, 3.397, 7.74], [0.931, 10.094, 12.206], [9.513, 3.136, 11.311], [3.728, 3.622, 5.364], [8.817, 10.15, 6.061], [9.662, 0.844, 5.329], [1.021, 2.878, 5.199], [1.15, 9.013, 8.359], [3.409, 0.839, 12.332], [6.276, 6.5, 9.211], [2.187, 6.271, 7.852], [0.178, 4.244, 11.523], [3.882, 2.228, 11.628], [5.723, 0.973, 8.139], [9.488, 8.309, 9.7], [2.68, 10.079, 10.27], [6.803, 7.678, 8.212], [1.872, 5.429, 5.385], [10.202, 9.527, 8.843], [5.679, 7.827, 7.042], [2.739, 3.317, 12.018], [5.149, 3.364, 6.112], [10.038, 2.383, 5.718], [9.385, 9.998, 7.562], [8.171, 4.303, 7.54], [5.798, 0.552, 6.557], [4.058, 2.121, 9.994], [9.48, 3.697, 8.288], [8.848, 3.365, 5.178], [9.988, 1.745, 11.918], [4.233, 8.568, 6.847], [8.108, 8.675, 10.489], [9.197, 3.099, 9.736], [7.244, 10.468, 6.177], [8.555, 5.945, 5.408], [9.135, 7.288, 6.127], [6.695, 1.482, 15.865], [5.282, 2.33, 8.929], [8.223, 7.359, 7.486], [0.26, 7.228, 6.305], [1.817, 6.752, 6.34], [8.934, 8.699, 5.326], [10.051, 0.168, 11.58], [1.164, 0.116, 22.919], [5.405, 3.636, 19.199], [3.758, 1.866, 21.834], [0.206, 7.104, 19.219], [9.007, 5.366, 21.811], [1.25, 5.161, 19.19], [2.642, 3.615, 21.538], [9.528, 2.037, 15.769], [7.887, 3.617, 21.526], [2.881, 2.025, 17.799], [5.129, 1.87, 23.307], [7.571, 8.861, 23.344], [6.423, 0.115, 22.93], [9.226, 8.867, 19.63], [3.759, 5.368, 21.831], [7.797, 2.093, 17.414], [9.005, 8.866, 21.81], [2.316, 1.864, 23.355], [6.914, 7.105, 17.735], [3.696, 9.017, 16.181], [1.747, 7.207, 17.853], [6.424, 3.616, 22.927], [10.374, 1.866, 23.286], [1.168, 3.614, 22.921], [1.181, 3.017, 17.334], [6.802, 6.913, 14.922], [3.672, 0.201, 18.16], [5.168, 0.122, 21.348], [5.169, 7.116, 21.347], [7.572, 5.366, 23.342], [2.314, 5.367, 23.348], [3.978, 8.654, 19.538], [7.888, 7.116, 21.523], [10.416, 0.12, 21.329], [6.504, 1.717, 18.951], [9.291, 1.864, 19.709], [10.416, 7.12, 21.331], [0.971, -0.227, 17.139], [4.091, 2.025, 19.687], [6.425, 7.114, 22.926], [8.037, 5.374, 18.103], [7.572, 1.867, 23.344], [1.168, 7.117, 22.918], [4.018, 5.475, 19.658], [3.757, 8.869, 21.83], [5.128, 8.869, 23.302], [9.271, 3.641, 17.797], [2.313, 8.867, 23.351], [2.611, 8.998, 17.944], [9.29, 5.436, 19.695], [5.328, 0.052, 19.271], [6.129, -0.59, 17.432], [10.375, 5.367, 23.285], [5.128, 5.368, 23.307], [1.357, 1.66, 19.338], [5.444, 7.087, 19.228], [8.624, 8.944, 16.021], [10.497, 3.834, 15.9], [6.561, 5.359, 19.559], [10.684, 3.384, 19.244], [9.005, 1.867, 21.811], [10.489, 0.155, 19.206], [2.64, 0.119, 21.536], [10.416, 3.615, 21.333], [1.697, 5.186, 16.266], [2.643, 7.12, 21.537], [5.166, 3.621, 21.348], [4.404, 6.717, 17.342], [10.372, 8.872, 23.284], [7.887, 0.116, 21.532], [9.389, 7.114, 17.672], [7.898, 8.85, 18.068], [5.495, -1.134, 14.456], [6.548, 8.873, 19.628], [1.662, 6.1, 14.501], [3.569, 6.624, 14.337], [8.784, 7.062, 15.393], [8.93, 0.254, 17.708], [10.592, 7.332, 14.534], [7.488, -0.93, 13.762], [0.695, 4.394, 14.105], [4.96, 7.576, 15.438], [2.827, 5.485, 17.913], [9.509, -0.026, 13.865], [5.046, 0.201, 15.874], [6.744, 3.836, 17.595], [8.907, 5.173, 15.935], [9.956, 0.016, 15.774], [1.201, 9.02, 19.458], [3.907, 3.763, 17.773], [3.638, 1.554, 15.986], [7.857, 1.855, 13.943], [5.359, 2.7, 12.185]]}, "run_times": ["melt and quench of 2 cells with the learned potential PET-MAD, 64 runs (165 atoms): 2,189 to 5,012 s each on 4 vCPUs (AMD EPYC, Intel Xeon).", "r²SCAN relaxation, 127 runs (165 atoms): 136 to 1,533 s each on 16 vCPUs (AMD EPYC, Intel Xeon).", "HSE06 single point, 4 runs (165 atoms): 758 to 1,166 s each on 16 vCPUs (Intel Xeon)."]}